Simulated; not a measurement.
{"material": "K₀.₅Ag₀.₅TaO₃/SrZrO₃ on KTaO₃(001)", "family": "junctions of perovskite oxides", "design": {"substrate": "KTaO3", "face": "001", "first": "K0.5Ag0.5TaO3", "second": "SrZrO3"}, "junction": "K₀.₅Ag₀.₅TaO₃/SrZrO₃ on KTaO₃(001)", "structure": "perovskite", "substrate": "KTaO₃", "face": "(001)", "method": {"program": "dft", "version": "0.2.0 for most permittivities and relaxations of superlattices", "settings": "PAW at 520 eV. Each layer is relaxed in r²SCAN as a strained bulk crystal. Its band edges are those of a dielectric-dependent hybrid, which is PBE0 with its share of exact exchange set once to the inverse of the layer's electronic permittivity in r²SCAN. r²SCAN adds the shifts from a finer k-mesh and from spin–orbit coupling. The potentials at the atoms of an r²SCAN superlattice line up the two layers, whose middles are held while the interfaces relax, and the barriers are the mean of its two interfaces'."}, "check_against_measurements": {"summary": "The barrier for holes was compared with five measured junctions (Schafranek et al., 2011; Treske et al., 2015; Baniecki et al., 2017; Kim et al., 2019; Hoffmann et al., 2026), which are too few for a verdict. Two of the five are photoemission values that their authors think 0.3 and 0.4 eV too small, and two more junctions were left out since laboratories disagree. Its mean error was 0.58 eV in a value, more than the measured values' mean size of 0.34 eV, and 0.43 eV in a change between two junctions, which beats predicting no change (0.73 eV) only through one of the five. Two barriers calculated as 1.1 eV were measured as 0.16 and 0.30 eV, and one calculated as −0.54 eV as 0.15 eV. HSE06, which hadn't been chosen beforehand, did better on the same five, with 0.37 eV in a value and 0.16 eV in a change. The barrier for electrons did worse than predicting no change, with a mean error of 1.2 eV on six junctions, whose values were derived from valence offsets and gaps, or from tunnelling fits that their authors call underestimates (Kim et al., 2017 and 2019; Cho et al., 2021). Alloys and the gaps are unchecked.", "properties": {"barrier for holes": {"bar": "missed, with too few cases, an error in a change of 0.43 eV, against a bar of 0.35 and 0.73 for predicting no change, and an error in a value of 0.58 eV, against a bar of 0.17", "least_change_taken_as_resolved": "0.75 eV"}}, "failed": {"barrier for electrons": "an error in a change of 0.83 eV, against a bar of 0.13 and 0.27 for predicting no change"}}, "warnings": "An alloy is one small ordered cell, the interfaces are undoped, and the atoms don't vibrate. Whether a layer could be grown, or would relax its strain, separate or take another structure, is untested. Each bulk layer keeps a centre of inversion, so a ferroelectric is calculated unpolarised. The superlattice's free planes can polarise. In five junctions with a titanate, barring their moves in the plane changed the r²SCAN line-up by up to 0.05 eV. Relaxed in the DFT code's r²SCAN, eleven alloys' lattice constants lay from 0.1% below to 0.8% above the interpolated ones, so an alloy's strains can be out by that much. Two B cations in equal amounts are in rock-salt order, whose gap may be far from a random alloy's. The layers share an AO plane at one interface and a BO₂ plane at the other, and the barriers are the mean of the two. Those planes leave no charge even where the cations' valences differ, so any electron gas is left out.", "definitions": "The barrier for electrons is the second layer's conduction edge less the first's, and that for holes is the first's valence edge less the second's. Of the four methods, the last is the result, and the only one that the check against measurements speaks of. The substrate only sets the lattice in the plane. Strain is positive under tension, against a lattice that in an alloy is interpolated linearly between calculated ones.", "barriers_from_the_first_layer_into_the_second_eV": {"r²SCAN": {"electrons": 1.456, "holes": 0.282}, "HSE06": {"electrons": 1.473, "holes": 0.351}, "dielectric-dependent hybrid": {"electrons": 1.597, "holes": 0.613}, "that hybrid with spin–orbit coupling": {"electrons": 1.723, "holes": 0.598}}, "calculated_alignment": "straddling (type I)", "layers": [{"material": "K₀.₅Ag₀.₅TaO₃", "is_an_ordered_model_of_an_alloy": true, "strains_along_the_cell_vectors_in_the_plane_percent": [0.8, 0.8], "principal_strains_in_the_plane_percent": [0.8, 0.8], "strain_along_the_growth_percent": 0.22, "mean_bonds_A": {"Ta–O": 1.991}, "mean_B_O_B_angles_degrees": {"in the plane": 179.9, "across the plane": 179.9}, "electronic_permittivity_r2scan": 5.32, "share_of_exact_exchange": 0.188, "orbitals_of_the_edges_r2scan": {"valence": {"O 2p": 0.832, "Ag 4d": 0.167}, "conduction": {"Ta 5d": 0.98, "Ag 4d": 0.019}}, "gap_eV": {"r²SCAN": 2.556, "HSE06": 3.523, "dielectric-dependent hybrid": 3.732, "that hybrid with spin–orbit coupling": 3.576}, "structure_before_relaxing_A": {"symbols": ["O", "O", "O", "O", "O", "O", "O", "O", "O", "O", "O", "O", "Ta", "Ta", "Ta", "Ta", "K", "Ag", "K", "Ag"], "cell": [[5.643, 0.0, 0.0], [0.0, 5.643, 0.0], [0.0, 0.0, 7.879059]], "positions": [[1.269675, 1.551825, -0.196971], [4.091175, 1.269675, 0.196971], [1.551825, 4.373325, -0.196971], [4.373325, 4.091175, 0.196971], [0.282158, 0.0, 1.969765], [2.539342, 2.8215, 1.969765], [1.269675, 1.551825, 4.1365], [4.091175, 1.269675, 3.742559], [1.551825, 4.373325, 4.1365], [4.373325, 4.091175, 3.742559], [-0.282158, 0.0, 5.909294], [3.103658, 2.8215, 5.909294], [0.0, 0.0, 0.0], [2.8215, 2.8215, 0.0], [0.0, 0.0, 3.939529], [2.8215, 2.8215, 3.939529], [2.8215, 0.0, 1.969765], [0.0, 2.8215, 1.969765], [2.8215, 0.0, 5.909294], [0.0, 2.8215, 5.909294]]}, "structure_after_relaxing_A": {"symbols": ["O", "O", "O", "O", "O", "O", "O", "O", "O", "O", "O", "O", "Ta", "Ta", "Ta", "Ta", "K", "Ag", "K", "Ag"], "cell": [[5.643, 0.0, 0.0], [0.0, 5.643, 0.0], [0.0, 0.0, 7.934415]], "positions": [[1.412624, 1.408872, 7.932573], [4.232985, 1.411479, 0.001089], [1.410015, 4.231521, 7.933325], [4.230376, 4.234128, 0.001841], [0.00142, 0.000384, 1.983604], [2.819032, 2.821219, 1.983604], [1.412624, 1.408872, 3.969049], [4.232985, 1.411479, 3.966118], [1.410015, 4.231521, 3.968297], [4.230376, 4.234128, 3.965366], [5.64158, -0.000384, 5.950811], [2.823968, 2.821781, 5.950811], [-0.0, -0.0, -0.0], [2.8215, 2.8215, -0.0], [-0.0, -0.0, 3.967207], [2.8215, 2.8215, 3.967207], [2.821121, 0.000383, 1.983604], [-0.000274, 2.82103, 1.983604], [2.821879, -0.000383, 5.950811], [0.000274, 2.82197, 5.950811]]}}, {"material": "SrZrO₃", "is_an_ordered_model_of_an_alloy": false, "strains_along_the_cell_vectors_in_the_plane_percent": [-2.91, -2.91], "principal_strains_in_the_plane_percent": [-2.91, -2.91], "strain_along_the_growth_percent": 2.93, "mean_bonds_A": {"Zr–O": 2.08}, "mean_B_O_B_angles_degrees": {"in the plane": 150.8, "across the plane": 175.5}, "electronic_permittivity_r2scan": 4.27, "share_of_exact_exchange": 0.234, "orbitals_of_the_edges_r2scan": {"valence": {"O 2p": 0.988, "Zr 4p": 0.011}, "conduction": {"O 2p": 0.037, "Zr 4d": 0.96}}, "gap_eV": {"r²SCAN": 4.294, "HSE06": 5.346, "dielectric-dependent hybrid": 5.942, "that hybrid with spin–orbit coupling": 5.897}, "structure_before_relaxing_A": {"symbols": ["O", "O", "O", "O", "O", "O", "O", "O", "O", "O", "O", "O", "Zr", "Zr", "Zr", "Zr", "Sr", "Sr", "Sr", "Sr"], "cell": [[5.643, 0.0, 0.0], [0.0, 5.643, 0.0], [0.0, 0.0, 8.366834]], "positions": [[1.269675, 1.551825, -0.209156], [4.091175, 1.269675, 0.209156], [1.551825, 4.373325, -0.209156], [4.373325, 4.091175, 0.209156], [0.28217, 0.0, 2.091708], [2.53933, 2.8215, 2.091708], [1.551825, 1.269675, 4.392573], [4.373325, 1.551825, 3.974261], [1.269675, 4.091175, 4.392573], [4.091175, 4.373325, 3.974261], [-0.28217, 0.0, 6.275125], [3.10367, 2.8215, 6.275125], [0.0, 0.0, 0.0], [2.8215, 2.8215, 0.0], [0.0, 0.0, 4.183417], [2.8215, 2.8215, 4.183417], [2.8215, 0.0, 2.091708], [0.0, 2.8215, 2.091708], [2.8215, 0.0, 6.275125], [0.0, 2.8215, 6.275125]]}, "structure_after_relaxing_A": {"symbols": ["O", "O", "O", "O", "O", "O", "O", "O", "O", "O", "O", "O", "Zr", "Zr", "Zr", "Zr", "Sr", "Sr", "Sr", "Sr"], "cell": [[5.643, 0.0, 0.0], [0.0, 5.643, 0.0], [0.0, -0.013541, 8.460577]], "positions": [[1.044748, 1.763244, 8.408936], [3.866248, 1.044715, 0.051641], [1.776752, 4.584744, 8.408936], [4.598252, 3.866215, 0.051641], [0.083104, -0.003385, 2.115144], [2.738396, 2.818115, 2.115144], [1.776752, 1.037945, 4.28193], [4.598252, 1.770014, 4.178648], [1.044748, 3.859445, 4.28193], [3.866248, 4.591514, 4.178648], [5.559896, -0.010156, 6.345433], [2.904604, 2.811344, 6.345433], [-0.0, -0.0, -0.0], [2.8215, 2.8215, 0.0], [0.0, -0.00677, 4.230289], [2.8215, 2.81473, 4.230289], [2.802171, -0.003385, 2.115144], [0.019329, 2.818115, 2.115144], [2.840829, -0.010156, 6.345433], [-0.019329, 2.811344, 6.345433]]}}], "superlattice": {"thicknesses_A": {"K₀.₅Ag₀.₅TaO₃": 21.8, "SrZrO₃": 27.5}, "atoms_held": [1, 3, 6, 8, 11, 14, 17, 20, 23, 26, 29, 31, 34, 36, 39, 42, 45, 48, 51, 53, 56, 59, 63, 66, 70, 73, 76, 79, 82, 85, 89, 92, 95, 98, 102, 105, 108, 111, 115, 118], "structure_before_relaxing_A": {"symbols": ["O", "O", "O", "O", "O", "O", "O", "O", "O", "O", "O", "O", "O", "O", "O", "O", "O", "O", "O", "O", "O", "O", "O", "O", "O", "O", "O", "O", "O", "O", "O", "O", "O", "Ta", "Ta", "Ta", "Ta", "Ta", "Ta", "Ta", "Ta", "Ta", "Ta", "Ta", "K", "K", "K", "Ag", "Ag", "Ag", "K", "K", "Ag", "Ag", "Ag", "O", "O", "O", "O", "O", "O", "O", "O", "O", "O", "O", "O", "O", "O", "O", "O", "O", "O", "O", "O", "O", "O", "O", "O", "O", "O", "O", "O", "O", "O", "O", "O", "O", "O", "O", "O", "O", "O", "O", "Zr", "Zr", "Zr", "Zr", "Zr", "Zr", "Zr", "Zr", "Zr", "Zr", "Zr", "Zr", "Zr", "Sr", "Sr", "Sr", "Sr", "Sr", "Sr", "Sr", "Sr", "Sr", "Sr", "Sr", "Sr", "Sr"], "cell": [[5.643, 0.0, 0.0], [0.0, 5.643, 0.0], [0.0, -0.044008, 49.316517]], "positions": [[1.412624, 1.364864, 49.314675], [1.412624, 1.408872, 7.932573], [1.412624, 1.408872, 15.866988], [4.232985, 1.411479, 7.935504], [4.232985, 1.411479, 15.869919], [1.410015, 4.187513, 49.315427], [1.410015, 4.231521, 7.933325], [1.410015, 4.231521, 15.86774], [4.230376, 4.234128, 7.936256], [4.230376, 4.234128, 15.870671], [0.00142, 0.000384, 1.983604], [0.00142, 0.000384, 9.918019], [0.00142, 0.000384, 17.852434], [2.819032, 2.821219, 1.983604], [2.819032, 2.821219, 9.918019], [2.819032, 2.821219, 17.852434], [1.412624, 1.408872, 3.969049], [1.412624, 1.408872, 11.903464], [1.412624, 1.408872, 19.837879], [4.232985, 1.411479, 3.966118], [4.232985, 1.411479, 11.900533], [4.232985, 1.411479, 19.834948], [1.410015, 4.231521, 3.968297], [1.410015, 4.231521, 11.902712], [1.410015, 4.231521, 19.837127], [4.230376, 4.234128, 3.965366], [4.230376, 4.234128, 11.899781], [4.230376, 4.234128, 19.834196], [5.64158, -0.000384, 5.950811], [5.64158, -0.000384, 13.885226], [2.823968, 2.821781, 5.950811], [2.823968, 2.821781, 13.885226], [2.823968, 2.821781, 21.819641], [-0.0, -0.0, 0.0], [-0.0, -0.0, 7.934415], [-0.0, -0.0, 15.86883], [2.8215, 2.8215, 7.934415], [2.8215, 2.8215, 15.86883], [-0.0, -0.0, 3.967207], [-0.0, -0.0, 11.901622], [-0.0, -0.0, 19.836037], [2.8215, 2.8215, 3.967207], [2.8215, 2.8215, 11.901622], [2.8215, 2.8215, 19.836037], [2.821121, 0.000383, 1.983604], [2.821121, 0.000383, 9.918019], [2.821121, 0.000383, 17.852434], [5.642726, 2.82103, 1.983604], [5.642726, 2.82103, 9.918019], [5.642726, 2.82103, 17.852434], [2.821879, -0.000383, 5.950811], [2.821879, -0.000383, 13.885226], [0.000274, 2.82197, 5.950811], [0.000274, 2.82197, 13.885226], [0.000274, 2.82197, 21.819641], [1.044748, 1.7734, 23.883144], [1.044748, 1.759859, 32.343721], [1.044748, 1.746318, 40.804298], [3.866248, 1.04133, 23.986426], [3.866248, 1.027789, 32.447003], [3.866248, 1.014248, 40.90758], [3.866248, 1.044715, 0.051641], [1.776752, 4.5949, 23.883144], [1.776752, 4.581359, 32.343721], [1.776752, 4.567818, 40.804298], [4.598252, 3.86283, 23.986426], [4.598252, 3.849289, 32.447003], [4.598252, 3.835748, 40.90758], [4.598252, 3.866215, 0.051641], [0.083104, -0.00677, 26.049929], [0.083104, -0.020311, 34.510506], [0.083104, -0.033852, 42.971083], [2.738396, 2.81473, 26.049929], [2.738396, 2.801189, 34.510506], [2.738396, 2.787648, 42.971083], [1.776752, 1.03456, 28.216715], [1.776752, 1.021019, 36.677292], [1.776752, 1.007478, 45.137869], [4.598252, 1.766629, 28.113433], [4.598252, 1.753088, 36.57401], [4.598252, 1.739547, 45.034587], [1.044748, 3.85606, 28.216715], [1.044748, 3.842519, 36.677292], [1.044748, 3.828978, 45.137869], [3.866248, 4.588129, 28.113433], [3.866248, 4.574588, 36.57401], [3.866248, 4.561047, 45.034587], [5.559896, -0.0, 21.819641], [5.559896, -0.013541, 30.280218], [5.559896, -0.027082, 38.740795], [5.559896, -0.040623, 47.201372], [2.904604, 2.807959, 30.280218], [2.904604, 2.794418, 38.740795], [2.904604, 2.780877, 47.201372], [-0.0, -0.003385, 23.934785], [-0.0, -0.016926, 32.395362], [-0.0, -0.030467, 40.855939], [2.8215, 2.818115, 23.934785], [2.8215, 2.804574, 32.395362], [2.8215, 2.791033, 40.855939], [2.8215, 2.8215, -0.0], [-0.0, -0.010155, 28.165074], [-0.0, -0.023696, 36.625651], [-0.0, -0.037237, 45.086228], [2.8215, 2.811345, 28.165074], [2.8215, 2.797804, 36.625651], [2.8215, 2.784263, 45.086228], [2.802171, -0.00677, 26.049929], [2.802171, -0.020311, 34.510506], [2.802171, -0.033852, 42.971083], [0.019329, 2.81473, 26.049929], [0.019329, 2.801189, 34.510506], [0.019329, 2.787648, 42.971083], [2.840829, -0.0, 21.819641], [2.840829, -0.013541, 30.280218], [2.840829, -0.027082, 38.740795], [2.840829, -0.040623, 47.201372], [5.623671, 2.807959, 30.280218], [5.623671, 2.794418, 38.740795], [5.623671, 2.780877, 47.201372]]}, "structure_after_relaxing_A": {"symbols": ["O", "O", "O", "O", "O", "O", "O", "O", "O", "O", "O", "O", "O", "O", "O", "O", "O", "O", "O", "O", "O", "O", "O", "O", "O", "O", "O", "O", "O", "O", "O", "O", "O", "Ta", "Ta", "Ta", "Ta", "Ta", "Ta", "Ta", "Ta", "Ta", "Ta", "Ta", "K", "K", "K", "Ag", "Ag", "Ag", "K", "K", "Ag", "Ag", "Ag", "O", "O", "O", "O", "O", "O", "O", "O", "O", "O", "O", "O", "O", "O", "O", "O", "O", "O", "O", "O", "O", "O", "O", "O", "O", "O", "O", "O", "O", "O", "O", "O", "O", "O", "O", "O", "O", "O", "O", "Zr", "Zr", "Zr", "Zr", "Zr", "Zr", "Zr", "Zr", "Zr", "Zr", "Zr", "Zr", "Zr", "Sr", "Sr", "Sr", "Sr", "Sr", "Sr", "Sr", "Sr", "Sr", "Sr", "Sr", "Sr", "Sr"], "cell": [[5.643, 0.0, 0.0], [0.0, 5.643, 0.0], [0.0, -0.044008, 49.316517]], "positions": [[1.245076, 1.458537, 48.997454], [1.412624, 1.408872, 7.932573], [1.396958, 1.423756, 15.810274], [4.232985, 1.411479, 7.935504], [4.218861, 1.41272, 15.875935], [1.606447, 4.405151, 49.101067], [1.410015, 4.231521, 7.933325], [1.408787, 4.245752, 15.871039], [4.230376, 4.234128, 7.936256], [4.227217, 4.236713, 15.923452], [0.075255, 0.106244, 1.939527], [0.00142, 0.000384, 9.918019], [0.065572, 0.099072, 17.858033], [2.674568, 2.771359, 2.025787], [2.819032, 2.821219, 9.918019], [2.71058, 2.756951, 17.856498], [1.394912, 1.421001, 4.042541], [1.412624, 1.408872, 11.903464], [1.382761, 1.434162, 20.037104], [4.21903, 1.401873, 3.951485], [4.232985, 1.411479, 11.900533], [4.130049, 1.275693, 19.879185], [1.409985, 4.254417, 3.974381], [1.410015, 4.231521, 11.902712], [1.543378, 4.330223, 19.88842], [4.238694, 4.236154, 3.897361], [4.230376, 4.234128, 11.899781], [4.344561, 4.118131, 19.641074], [5.61824, -0.016219, 5.946455], [5.64158, -0.000384, 13.885226], [2.831726, 2.83957, 5.956301], [2.823968, 2.821781, 13.885226], [3.029171, 2.961206, 21.79087], [0.023713, -0.021761, -0.030972], [0.0, 0.0, 7.934415], [0.027765, -0.013954, 15.872206], [2.8215, 2.8215, 7.934415], [2.839435, 2.797247, 15.8723], [0.07705, 0.004738, 3.9699], [0.0, 0.0, 11.901622], [-0.022835, 0.027067, 19.854968], [2.897212, 2.814761, 3.959788], [2.8215, 2.8215, 11.901622], [2.827046, 2.869463, 19.85166], [2.86261, -0.021371, 1.982094], [2.821121, 0.000383, 9.918019], [2.8278, -0.000834, 17.834383], [5.71017, 2.816996, 1.973497], [5.642726, 2.82103, 9.918019], [5.662596, 2.820587, 17.832222], [2.842216, -0.000776, 5.952797], [2.821879, -0.000383, 13.885226], [0.041191, 2.82747, 5.960801], [0.000274, 2.82197, 13.885226], [-0.060206, 2.897022, 22.006526], [1.05979, 1.761389, 23.703988], [1.044748, 1.759859, 32.343721], [1.042138, 1.747788, 40.786256], [3.858777, 1.081684, 23.949234], [3.866248, 1.027789, 32.447003], [3.866906, 1.01092, 40.894912], [4.098618, 1.137581, -0.194399], [1.746031, 4.611595, 23.931065], [1.776752, 4.581359, 32.343721], [1.775013, 4.563685, 40.813707], [4.474358, 3.988983, 24.297639], [4.598252, 3.849289, 32.447003], [4.593148, 3.840972, 40.935632], [4.556389, 3.991612, 0.047283], [0.16168, 0.169093, 26.041718], [0.083104, -0.020311, 34.510506], [0.116475, 0.015494, 42.978271], [2.626961, 2.674719, 26.041989], [2.738396, 2.801189, 34.510506], [2.730187, 2.71968, 42.970355], [1.788502, 1.025257, 28.31153], [1.776752, 1.021019, 36.677292], [1.760326, 1.019695, 45.21769], [4.596676, 1.760615, 28.144449], [4.598252, 1.753088, 36.57401], [4.599077, 1.723903, 45.071837], [1.058678, 3.865309, 28.192833], [1.044748, 3.842519, 36.677292], [1.049972, 3.823489, 45.109948], [3.905827, 4.551621, 28.004237], [3.866248, 4.574588, 36.57401], [3.869987, 4.559625, 44.94755], [5.486725, -0.207226, 21.789194], [5.527187, -0.05132, 30.276122], [5.559896, -0.027082, 38.740795], [5.524668, -0.178285, 47.222664], [2.914418, 2.864295, 30.276469], [2.904604, 2.794418, 38.740795], [2.978962, 2.894052, 47.179859], [-0.021421, 0.010286, 23.943043], [0.0, -0.016926, 32.395362], [0.000941, -0.028509, 40.857295], [2.809508, 2.845736, 23.943472], [2.8215, 2.804574, 32.395362], [2.819838, 2.786713, 40.857109], [2.844472, 2.802859, -0.029619], [0.015501, -0.001077, 28.157092], [0.0, -0.023696, 36.625651], [-0.000393, -0.052071, 45.089603], [2.81866, 2.797215, 28.157445], [2.8215, 2.797804, 36.625651], [2.83113, 2.783979, 45.087313], [2.816187, 0.003789, 26.022305], [2.802171, -0.020311, 34.510506], [2.789834, -0.016659, 42.962326], [0.026254, 2.795592, 26.079776], [0.019329, 2.801189, 34.510506], [0.015955, 2.771993, 42.979196], [2.76812, 0.067381, 21.882219], [2.867722, -0.044309, 30.283286], [2.840829, -0.027082, 38.740795], [2.845496, -0.068911, 47.189962], [5.632755, 2.81667, 30.274871], [5.623671, 2.794418, 38.740795], [5.639152, 2.7782, 47.206484]]}}, "run_times": ["r²SCAN relaxation of a strained layer in the DFT code, 4 runs (20 atoms): 26 to 57 s each on 16 vCPUs (AMD EPYC, Intel Xeon).", "r²SCAN bands and permittivity of a strained layer in the DFT code, 2 runs (20 atoms): 64 to 112 s each on 16 vCPUs (AMD EPYC, Intel Xeon).", "r²SCAN, HSE06, dielectric-dependent hybrid and spin–orbit levels of a strained layer in the DFT code, 2 runs (20 atoms): 118 to 138 s each on 16 vCPUs (AMD EPYC).", "r²SCAN relaxation of the superlattice (120 atoms): 448 s on 16 vCPUs (Intel Xeon)."]}